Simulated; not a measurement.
{"formula": "Cs2ZrCl6", "space_group": "Fm-3m", "property": "quasiparticle band gap", "method": {"name": "G₀W₀ from r²SCAN, without phonons or spin–orbit coupling, but for the values that name the coupling", "program": "dft", "known_error": "We have no test on such halides, and in our tests on 47 oxides of early transition metals G₀W₀ from r²SCAN was 0.3 eV wider than the measured band gaps on average, and 1.2 above the edges of absorption."}, "notes": ["For the gap with spin–orbit coupling, each band edge is moved as the coupling moves it in r²SCAN.", "Excitons absorb light below this gap: in our calculations on halides by 0.1 eV in a network with a narrow gap, as in PbI₂, and by 0.5 to 2.3 eV where the gap is wide or the complexes are separate, as in NaCl, LiF and Cs₂TiBr₆.", "The DFT code gives the quasiparticle levels, and our own scripts extrapolate them in plane waves and k-points and interpolate them onto a denser mesh of k-points."], "structure": {"cell": {"a": 10.312}, "sites": [["Cs", "8c", 0.25, 0.25, 0.25], ["Zr", "4a", 0, 0, 0], ["Cl", "24e", 0.24, 0, 0]], "relaxed_in": "r²SCAN+rVV10", "starting_structure": "a measured one from the Crystallography Open Database"}, "values": {"band_gap_eV": 6.5, "gap_type": "indirect, but nearly direct", "valence_top_at": "Γ", "conduction_bottom_at": "X", "least_direct_gap_eV": 6.52, "least_direct_gap_at": "X", "numerical_error_eV": 0.06, "quasiparticle_weight_at_valence_top": 0.78, "quasiparticle_weight_at_conduction_bottom": 0.8, "gap_between_the_same_states_in_r²SCAN_eV": 4.05, "gap_between_the_same_states_with_bare_exchange_eV": 13.6, "band_gap_with_spin_orbit_eV": 6.48, "gap_type_with_spin_orbit": "direct, or nearly so", "conduction_bottom_with_spin_orbit_at": "Γ", "least_direct_gap_with_spin_orbit_eV": 6.48}, "measured": ["Measured on Cs2ZrCl6 (Fm-3m): optical gap 4.77 eV (nanostructure, UV-visible absorption onset)."], "ground_state": {"method": "r²SCAN+rVV10", "program": "dft", "energy_above_hull_meV_per_atom": 0, "band_gap_eV": 4.04, "magnetic_order": "none"}, "notes_on_the_results": {"notes": ["G₀W₀ starts from r²SCAN without rVV10, whose gap on this structure is 4.05 eV.", "Other k-points, in another valley or along a flat band, lie so near an edge in energy that whether the gap is direct is too close to tell. Taken at face value, the valence band is 0.02 eV lower at X than at Γ, and the conduction band is 0.02 eV higher at Γ than at X.", "On 16 k-points, with the screening and the empty bands cut off at 100 eV, G₀W₀'s gap is an unconverged 6.37 eV. Extrapolating the mesh, from 8 and 16 points, changes that by 0.00 eV. Extrapolating the basis, by runs with harder PAW files and cutoffs of up to 260 eV on a coarser mesh, and by a remainder that is fitted to higher cutoffs in small cells, changes it by +0.13 eV. The numerical error is about ±0.06 eV, mostly from the basis."]}, "run_times": {"this_property": ["G₀W₀@r²SCAN quasiparticle energies with their ground state, 5 runs (9 atoms): from 12 s (4 k-points, 659 bands, 100 eV screening cutoff) to 58 s (4 k-points, 1,355 bands, 165 eV screening cutoff) on 4 vCPUs (Intel Xeon), summing to 2.3 min.", "G₀W₀@r²SCAN quasiparticle energies with their ground state (9 atoms, 4 k-points, 2,646 bands, 260 eV screening cutoff): 50 s on 16 vCPUs (AMD EPYC).", "r²SCAN+rVV10 single point with band energies (9 atoms, 4×4×4 k-mesh, bands at 1 k-point): 8 s on 4 vCPUs (Intel Xeon).", "r²SCAN single point, 2 runs (9 atoms): 5 s (4×4×4 k-mesh) and 6 s (5×5×5 k-mesh) on 4 vCPUs (AMD EPYC).", "r²SCAN single point with band energies, 2 runs (9 atoms, 4×4×4 k-mesh): 6 s (bands at 6 k-points) and 8 s (bands at 21 k-points) on 4 vCPUs (AMD EPYC).", "r²SCAN+SOC single point with band energies (9 atoms, 4×4×4 k-mesh, with a search for the band edges over many further k-points): 10 s on 16 vCPUs (Intel Xeon).", "Together these used 27 vCPU-minutes."]}}